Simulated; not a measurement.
{"formula": "Ca2AgFeO3Se", "space_group": "P4/nmm", "property": "surface energy and band edges", "of": {"face": "(1 0 2)", "termination": "half a plane of O, with Fe at 0.14 Å, half a plane of O at 0.96 Å and Ca at 1.10 Å beneath it as cut"}, "method": {"name": "r²SCAN on a slab, with HSE06 for the band edges that are marked so", "program": "dft", "known_error": "Magnets with a gap are untested, and on ten faces of other crystals ionisation energies were on average 0.8 eV too low in r²SCAN and 0.4 eV off in HSE06, and up to 1.7 and 1.1 too low."}, "notes": ["The slab was started in the crystal's magnetic order, and no other was tried at the face.", "The band edges are the crystal's own, and leave out the face's states in the gap.", "The moments are sizes, for each element's outermost atoms, however deep those lie. Each is within a sphere whose radius is about 0.4 of its atom's shortest bond, so a change in that bond at the face changes the value by that alone.", "The cut isn't flat, but goes round some atoms.", "The cut breaks 11.6 Ca–O (2.43 to 2.77 Å), 5.8 Ca–Se (3.09 Å), 2.9 Ag–Se (2.78 Å) and 2.9 Fe–O (1.96 Å) bonds per nm², besides 2.9 Ag–Ag (2.74 Å) and 2.9 Fe–Se (3.22 Å) contacts, for the two new faces together.", "The slab's atoms weren't shaken in DFT, so any distortion that orders the orbitals at the face may have been missed. In our tests with a U on six faces whose ions have a choice of orbitals, shaking lowered two surface energies, by 12 and 23%.", "The slab is bare and stoichiometric. A learned potential (PET-OMat) chose its cut and starting positions, from which r²SCAN relaxed it, with its middle held. A reconstruction may have been missed.", "The remaining notes are on the crystal's structure and ground state.", "r²SCAN can choose the wrong magnetic order, or give one to a crystal that really has none."], "caution": "Some of these results are doubtful; see the notes after them.", "structure": {"origin_choice": 2, "cell": {"a": 3.877, "c": 16.014}, "sites": [["Ag", "2a", 0.75, 0.25, 0], ["Ca", "2c", 0.25, 0.25, 0.2136], ["Ca", "2c", 0.25, 0.25, 0.4191], ["Fe", "2c", 0.25, 0.25, 0.6747], ["O", "2c", 0.25, 0.25, 0.5577], ["O", "4f", 0.75, 0.25, 0.3053], ["Se", "2c", 0.25, 0.25, 0.8755]], "relaxed_in": "r²SCAN", "starting_structure": "a calculated one from the Open Quantum Materials Database", "slab": {"atoms": 160, "thickness_A": 17.4, "surface_cell": {"a": 7.75, "b": 17.79, "gamma": 90.0}}}, "values": {"surface_energy_J_per_m2": 0.75, "ionisation_energy_eV": 4.44, "electron_affinity_eV": 2.89, "ionisation_energy_hse06_eV": 4.69, "electron_affinity_hse06_eV": 2.42, "gap_at_face_eV": 0.4, "filled_surface_states_above_valence_top_eV": 0.8, "empty_surface_states_below_conduction_bottom_eV": 0.35, "tensile_surface_stress_averaged_over_directions_N_per_m": 1.4, "outer_atoms_move_out_from_slab_middle_A": {"O": -0.09}, "moment_within_spheres_of_topmost_atoms_μB": {"Fe": 3.52}, "their_moment_within_spheres_in_the_crystal_μB": {"Fe": 3.61}}, "ground_state": {"method": "r²SCAN", "program": "dft", "energy_above_hull_meV_per_atom": 26, "magnetic_order": "antiferromagnetic"}, "notes_on_the_results": {"notes": ["Relaxed in a learned potential, the crystal itself gains a little by distorting, which may have lowered this surface energy by up to 0.07 J/m².", "The surface stress isn't converged with thickness: a thinner slab gives 1.1 N/m.", "The remaining notes are on the crystal's structure and ground state.", "Without a U, the gap in r²SCAN of a compound with moments on an open d shell can be several times too narrow."]}, "run_times": {"this_property": ["The learned potential PET-OMat, first guess at the structure, which DFT may not use (32 atoms): 10 s on 4 vCPUs (AMD EPYC).", "The learned potential PET-OMat, screening and relaxations of candidate slabs, 4 runs: from 2.7 min (at most 96 atoms, 1 face) to 9.5 min (at most 179 atoms, 4 faces) on 16 vCPUs, summing to 24 min.", "r²SCAN relaxation in a fixed cell, 6 runs (spin-polarised, cell with vacuum): from 16 s (32 atoms, 9 k-points, 4 steps) to 8.8 min (160 atoms, 6 k-points, 7 steps) on 16 vCPUs, summing to 24 min.", "r²SCAN single point, 13 runs (spin-polarised): from 19 s (32 atoms, 32 k-points) to 8.2 min (160 atoms, 8 k-points, cell with vacuum) on 16 vCPUs, summing to 30 min.", "r²SCAN single point (32 atoms, 9 k-points, spin-polarised, cell with vacuum): 2.0 min on 4 vCPUs (Intel Xeon).", "r²SCAN single point with band energies, 3 runs (spin-polarised, cell with vacuum): from 4.2 min (64 atoms, 36 k-points, bands at 28 k-points) to 30 min (160 atoms, 8 k-points, bands at 17 k-points) on 16 vCPUs, summing to 53 min.", "r²SCAN single point with band energies (32 atoms, 16 k-points, bands at 1 k-point, spin-polarised): 25 s on 4 vCPUs (AMD EPYC).", "HSE06 single point with band energies (32 atoms, 16 k-points, bands at 2 k-points, spin-polarised): 80 s on 32 vCPUs (Intel Xeon).", "HSE06 single point, 3 runs (spin-polarised, cell with vacuum): from 1.9 min (32 atoms, 9 k-points) to 24 min (96 atoms, 3 k-points) on 16 vCPUs, summing to 39 min.", "Together these used 46 vCPU-hours.", "These runs were for 3 cuts of its faces together."]}}